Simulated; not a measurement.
{"formula": "Cs3Bi2NpSe6", "space_group": "C2/m", "property": "magnetic ground state among collinear orders", "method": {"name": "r²SCAN+rVV10", "program": "dft", "known_error": "On compounds of Ce, Yb and the actinides in our tests, it told rightly whether a magnet has a net moment or is an antiferromagnet in 29 of 41, and gave moments to 30 of 43 that have no magnetic order."}, "notes": ["The moments are spins alone, and a site's is that within a sphere whose radius is about 0.4 of its atom's shortest bond.", "The values with spin–orbit coupling rest on a further run, with no atom moved and the spins started along c. All the others leave it out. A small change in an actinide's spin doesn't show that the coupling matters little.", "A partly filled 5f shell has several states in r²SCAN, and a calculation can end in one that is up to 0.1 eV per atom above the lowest, with another gap and another ranking of the magnetic orders.", "The moments on neptunium are the spins alone, without the orbital moment, which opposes the spin and is usually as large or larger. The real moments on neptunium, and their order, may be quite different, or they may vanish.", "r²SCAN puts the filled 5f levels of neptunium too high and the empty ones too low, so the real gap may be much wider than r²SCAN's.", "The ground state's band edges weren't searched for again with spin–orbit coupling, so its gap with that may be too wide. The ground state's two gaps alone don't show whether spin–orbit coupling has inverted the bands.", "With spin–orbit coupling a gap in r²SCAN+rVV10 is usually too narrow, unless the bands are inverted, so it needn't be nearer the real one than the gap without.", "The nearest spins form triangles, whose three spins can't all be opposed. So a non-collinear order, which this search leaves out, may be lower."], "caution": "Some of these results are doubtful; see the notes after them.", "values": {"magnetic_order": "antiferromagnetic", "kind_of_order_is_decided_in_this_method": true, "net_moment_μB_per_formula_unit": 0.0, "site_moments_μB": {"Np": [3.75, -3.75]}, "with_spin_orbit": {"sizes_of_spin_moments_μB": {"Np": 3.6}}, "without_it_on_the_same_k_points": {"sizes_of_spin_moments_μB": {"Np": 3.75}}}, "structure": {"cell": {"a": 7.484, "b": 12.963, "c": 8.703, "beta": 106.65}, "sites": [["Cs", "2a", 0, 0, 0], ["Cs", "4g", 0, 0.3329, 0], ["Bi", "4h", 0, 0.1666, 0.5], ["Np", "2d", 0, 0.5, 0.5], ["Se", "4i", 0.2314, 0, 0.6932], ["Se", "8j", 0.2309, 0.3335, 0.6932]], "relaxed_in": "r²SCAN+rVV10", "starting_structure": "a calculated one from the Alexandria database"}, "ground_state": {"method": "r²SCAN+rVV10", "program": "dft", "energy_above_hull_meV_per_atom": 0}, "notes_on_the_results": {"notes": ["By their coarse meshes of k-points, the list's energies can be several meV off.", "Spins are opposed in 2/3 of the Np–Np pairs at 7.48 Å and in all at 8.70 Å. With its spins parallel, the net moment is 4.00 μB per formula unit, which counts the spin outside the spheres too.", "This is the lowest state found from six collinear starts. The list's distances and energies, per Np, are from rougher runs with fewer k-points, on the structure relaxed from parallel spins. With the full k-points, and relaxed only where that promised a gain, this state lies 0.7 meV per Np below parallel spins. Relaxing this order promised next to no gain, so its structure is the one to which the parallel start relaxed. The list leaves out further states, from −0.8 up."]}}